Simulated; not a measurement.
{"formula": "Mg6Al7", "space_group": "R-3m", "property": "phonon-limited electrical resistivity", "method": {"name": "Harmonic phonons and their coupling to the electrons by linear response in r²SCAN, without spin–orbit coupling, and then the Boltzmann equation, whose result our own script scales to the converged plasma energy", "program": "dft", "known_error": "In our tests it gave 0.35 to 1.6 times the measured resistivities of 37 compounds, and typically 0.85 times."}, "notes": ["The mesh of phonons stands for a supercell 16 Å wide. The electrons' smearing of 0.4 eV, with which the phonons were calculated, can hide a weak charge-density wave. For the sums over the Fermi surface, the phonons and their coupling were interpolated onto a much denser mesh.", "The resistivity that is given without an axis is the inverse of the conductivity's mean over directions, the mean free path is a mean too, and the plasma energy a root mean square.", "In our tests on 20 superconductors, λ in r²SCAN was typically 1.5 times the value inferred from experiment."], "caution": "Some of these results are doubtful; see the notes after them.", "values": {"resistivity_300K_microohm_cm": 9.7, "resistivity_by_axis_300K_microohm_cm": {"a": 8.3, "c": 15}, "resistivity_rise_300K_percent_per_K": 0.38, "resistivity_77K_microohm_cm": 1.2, "resistivity_of_8nm_wire_along_best_of_three_axes_300K_microohm_cm": 18, "current_weighted_mean_free_path_300K_nm": 12, "drude_lifetime_300K_fs": 12, "electronic_thermal_conductivity_by_wiedemann_franz_300K_W_per_m_K": 76, "plasma_energy_eV": 6.5, "plasma_energy_by_axis_eV": {"a": 7.1, "c": 5.3}, "root_mean_square_fermi_speed_1e6_m_per_s": 0.94, "states_of_both_spins_at_fermi_level_per_eV_per_atom": 0.36, "electron_phonon_coupling_lambda": 0.39, "transport_electron_phonon_coupling": 0.37, "phonon_energy_below_which_half_of_the_transport_coupling_lies_meV": 23, "phonon_energy_below_which_half_of_the_resistivity_at_77K_lies_meV": 17}, "structure": {"cell": {"a": 5.403, "c": 29.415}, "sites": [["Mg", "6c", 0, 0, 0.1656], ["Mg", "6c", 0, 0, 0.3488], ["Mg", "6c", 0, 0, 0.4515], ["Al", "3a", 0, 0, 0], ["Al", "18h", 0.1653, 0.8347, 0.7424]], "relaxed_in": "r²SCAN", "starting_structure": "a calculated one from the Alexandria database"}, "ground_state": {"method": "r²SCAN", "program": "dft", "energy_above_hull_meV_per_atom": 4, "magnetic_order": "none"}, "notes_on_the_results": {"notes": ["In μΩ cm, the resistivity is 1207 times the transport coupling, λ_tr, over the square of the plasma energy in eV, times 0.93 for how fully 300 K excites the phonons, and times 1.01 for the rest: the current favours the states that scatter least, and the bands change within kT of the Fermi level. The rise with temperature and the value at 77 K are by Ziman's formula, which at 77 K lay 10 to 80% above the full Boltzmann equation in our tests.", "The wire is a square one along a, the best of three directions at right angles, whose walls scatter every electron diffusely. Wires in other directions may differ: in our two tests on cubic metals, they gave up to 7% more in NiAl, and about twice as much in ReO₃.", "The mean free path isn't scaled to the converged plasma energy, and its convergence with the mesh for the Fermi surface wasn't checked. With an eighth of the points on the mesh for the Fermi surface, the resistivity comes out within 1%, and the wire's differs by 1%. The full mesh's density of states is within 3% of the converged one. The phonons' own mesh wasn't refined. At q = (0, 0, 1.5) and q = (0.5, 0, 0.5) in the reciprocal axes of the cell that is given, where a distortion would double the primitive cell, the phonons are merely interpolated, so an instability there could be missed."]}, "run_times": {"this_property": ["r²SCAN single point, 2 runs (13 atoms): 5 s (49 k-points) and 27 s (400 k-points) on 4 vCPUs (Intel Xeon).", "r²SCAN relaxation (13 atoms, 196 k-points, 4 steps): 5 s on 16 vCPUs (Intel Xeon).", "r²SCAN DFPT electron–phonon coupling with its ground state, Boltzmann resistivity and Eliashberg equations (13 atoms, 128 k-points, 16-point q-mesh, 3,456-point fine k- and q-mesh): 28 min on 60 vCPUs (Intel Xeon).", "Together these used 28 vCPU-hours."]}}